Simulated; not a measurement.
{"formula": "Ca2CuRhN2", "space_group": "Pmmm", "property": "relaxed structure and formation energy", "method": {"name": "r²SCAN", "program": "dft", "known_error": "On compounds other than oxides and halides in our tests, it missed measured formation enthalpies by 0.06 eV per atom and volumes by 1.6% on average. Its competing phases and elements may have used any of our builds. Put on one zero, their energies agreed within 0.13 meV per atom in nine of ten, but about one magnetic run in fifty ended in another state."}, "notes": ["A learned potential took the relaxation's first steps, and DFT finished it. No distortion of lower symmetry was looked for, except any that an order of spins or orbitals brings, so the crystal may be unstable against one.", "The hull is built from a list of measured and predicted phases of these elements, in the same method. Most of those were relaxed by a learned potential and then loosely by DFT, which in a few left the potential's cell as it was.", "In our tests the cohesive energies of 22 transition metals missed by 0.4 eV per atom on average, and a compound carries its elements' errors in proportion.", "The states at the Fermi level are averaged over about 0.1 eV.", "A label such as N1 counts that element's sites, in the structure's order.", "The formation energy is relative to fcc Ca, fcc Cu, fcc Rh and N₂ molecules.", "Our list of phases has no other structure of this formula, so none was compared."], "values": {"formation_energy_eV_per_atom": -0.673, "energy_above_hull_meV_per_atom": 15, "cohesive_energy_eV_per_atom": 4.52, "band_gap_eV": 0.0, "states_at_fermi_level_per_eV_per_atom": 0.39, "unenhanced_sommerfeld_coefficient_mJ_per_K2_per_mol_of_atoms": 0.93, "density_g_per_cm3": 4.82, "volume_Å3_per_atom": 15.78, "magnetic_order": "none", "dimensions_of_bonding": 3, "is_polar": false, "nearest_neighbours_Å": {"Cu–N": 1.84, "Rh–N": 1.85, "Ca–N": 2.52}, "neighbours": {"Ca": "4 N (2 at 2.52 and 2 at 2.55 Å), 4 Cu at 3.12 Å and 4 Rh at 3.15 Å [CaN₄ tetrahedron, angles 92 to 118°]", "Cu": "2 N at 1.84 Å (180° apart) and 8 Ca at 3.12 Å", "Rh": "2 N at 1.85 Å (180° apart) and 8 Ca at 3.15 Å", "N1": "2 Rh at 1.85 Å (180° apart) and 4 Ca at 2.55 Å [NRh₂Ca₄ octahedron, uneven bonds]", "N2": "2 Cu at 1.84 Å (180° apart) and 4 Ca at 2.52 Å [NCu₂Ca₄ octahedron, angles 85 to 95°]"}, "shortest_distances_of_other_pairs_Å": {"Ca–Ca": 3.4, "Cu–Rh": 3.47, "Cu–Cu": 3.68, "Rh–Rh": 3.68}, "lowest_mixture_of_other_formulas": [{"formula": "CaCuN", "space_group": "P4_2/mmc", "share_of_atoms": 0.5, "formation_energy_eV_per_atom": -0.658, "structure_is_from": "Alexandria"}, {"formula": "CaRhN", "space_group": "P4_2/mmc", "share_of_atoms": 0.5, "formation_energy_eV_per_atom": -0.718, "structure_is_from": "Alexandria"}], "energy_above_that_mixture_meV_per_atom": 15}, "structure": {"cell": {"a": 3.677, "b": 3.706, "c": 6.947}, "sites": [["Ca", "2q", 0, 0, 0.245], ["Cu", "1f", 0.5, 0.5, 0], ["Rh", "1h", 0.5, 0.5, 0.5], ["N", "1d", 0.5, 0, 0.5], ["N", "1e", 0, 0.5, 0]], "relaxed_in": "r²SCAN", "before_relaxation": {"source": "a calculated one from the Open Quantum Materials Database", "space_group": "Pmmm", "cell": {"a": 3.694, "b": 3.746, "c": 6.942}, "sites": [["Ca", "2q", 0, 0, 0.2458], ["Cu", "1f", 0.5, 0.5, 0], ["Rh", "1h", 0.5, 0.5, 0.5], ["N", "1d", 0.5, 0, 0.5], ["N", "1e", 0, 0.5, 0]]}}, "notes_on_the_results": {"notes": ["Through its 4 N, Ca shares edges with 2 Ca, and corners with 8 Ca (Ca–N–Ca 92 to 180°). That count leaves out Cu and Rh.", "No lower state came from starting with parallel or opposed spins."]}, "run_times": {"relaxation_and_ground_state": ["The learned potential PET-MAD, first guess at the structure, which DFT may not use (6 atoms): 10 s on 4 vCPUs (AMD EPYC).", "r²SCAN single point, 12 runs: from 9 s (6 atoms, 336 k-points, light settings) to 66 s (12 atoms, 168 k-points, spin-polarised, light settings) on 4 vCPUs (AMD EPYC), summing to 4.0 min.", "r²SCAN relaxation (6 atoms, 392 k-points, 5 steps): 18 s on 4 vCPUs (AMD EPYC).", "r²SCAN relaxation (6 atoms, 900 k-points, 4 steps): 13 s on 16 vCPUs (AMD EPYC).", "r²SCAN single point with band energies (6 atoms, 448 k-points, bands at 390 k-points): 7 s on 16 vCPUs (AMD EPYC).", "Together these used 23 vCPU-minutes."]}}